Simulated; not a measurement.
{"material": "amorphous Co₇₄Fe₁₅Hf₁₁", "nominal_atomic_percent": {"Co": 74.0, "Fe": 15.0, "Hf": 11.0}, "how_its_cells_were_made": "The learned potential PET-OMat-S 1.0 cooled 4 melts of about 100 atoms (starting temperature 2000 to 2300 K) at 15 to 52 K/ps, with its pressure corrected to DFT's, to 45% of their starting temperature, and then to 300 K in a few ps. VASP, in r²SCAN at one k-point, with collinear spin from a ferromagnetic start, then relaxed each glass's atoms and volume at 0 K. So fast a quench leaves more disorder than a real glass has, and the composition may really crystallise or unmix.", "cell": "Number 3 of 4. One cell's values scatter about the glass's.", "atoms_in_the_cell": {"Co": 74, "Fe": 15, "Hf": 11}, "structure": {"method": "A learned potential's quench, relaxed in r²SCAN by VASP.", "cubic_cell_side_angstrom": 10.675, "positions_angstrom": {"Co": [[7.36, 2.92, 9.56], [7.37, 9.67, 6.06], [6.43, 6.48, 3.52], [2.79, 0.23, 9.25], [1.17, 2.41, 3.9], [9.09, 9.07, 10.48], [0.56, 7.29, 9.99], [3.68, 4.94, 10.44], [7.53, 10.53, 1.56], [6.79, 0.53, 3.82], [0.09, 9.0, 8.43], [8.92, 6.96, 3.0], [3.96, 9.23, 10.5], [10.4, 7.33, 4.78], [2.88, 9.51, 4.23], [9.81, 2.71, 10.25], [5.01, 7.41, 9.61], [5.14, 9.73, 4.91], [4.5, 5.67, 4.87], [10.48, 2.2, 5.96], [0.71, 9.18, 3.45], [2.97, 4.07, 4.23], [4.48, 3.52, 6.17], [8.25, 4.94, 3.85], [8.14, 0.7, 10.09], [6.56, 9.3, 10.17], [5.99, 5.23, 10.18], [2.74, 8.51, 2.14], [5.82, 7.63, 5.59], [3.26, 10.42, 6.42], [7.14, 8.83, 3.67], [7.14, 7.45, 7.54], [2.91, 3.79, 8.06], [5.7, 1.11, 5.95], [3.59, 7.97, 6.03], [0.72, 6.79, 7.14], [4.11, 1.6, 7.66], [3.36, 2.39, 9.94], [9.17, 3.7, 8.1], [6.8, 5.34, 5.85], [4.38, 7.63, 3.63], [2.11, 5.75, 8.88], [9.65, 4.78, 1.82], [6.67, 3.11, 7.07], [0.56, 4.36, 7.04], [6.72, 0.9, 8.07], [9.81, 0.77, 3.35], [5.5, 3.44, 0.87], [9.34, 2.94, 3.8], [8.9, 1.55, 7.95], [7.31, 7.07, 10.02], [5.03, 7.03, 1.24], [0.15, 2.78, 1.82], [1.48, 3.68, 10.17], [9.35, 8.3, 6.75], [4.84, 5.01, 2.45], [9.39, 6.85, 0.65], [8.25, 9.68, 8.36], [10.39, 0.36, 9.34], [2.13, 2.73, 6.1], [9.87, 0.58, 1.04], [7.29, 7.99, 1.5], [5.43, 1.66, 2.24], [8.06, 7.29, 5.16], [1.33, 0.34, 7.45], [7.38, 5.16, 8.23], [9.85, 10.58, 6.71], [1.05, 5.33, 0.88], [8.49, 4.82, 10.37], [1.06, 8.91, 6.03], [1.29, 1.47, 0.1], [3.26, 0.52, 1.14], [9.21, 7.12, 8.79], [2.51, 5.42, 6.24]], "Fe": [[9.3, 9.6, 4.63], [1.38, 0.59, 2.48], [5.18, 3.41, 8.89], [10.52, 5.17, 9.24], [9.26, 5.88, 6.64], [9.39, 9.13, 2.16], [2.78, 5.92, 2.47], [2.06, 7.15, 4.48], [1.1, 0.36, 5.05], [0.76, 2.4, 8.36], [0.6, 7.17, 2.24], [2.74, 7.13, 0.25], [7.21, 5.44, 1.59], [8.65, 3.74, 5.88], [8.15, 1.34, 5.57]], "Hf": [[4.74, 5.91, 7.62], [5.32, 9.44, 7.75], [3.72, 1.33, 4.26], [2.87, 3.14, 1.79], [7.97, 2.5, 1.56], [0.43, 4.88, 4.29], [2.54, 8.36, 8.36], [1.11, 9.5, 0.4], [5.13, 9.68, 2.16], [6.18, 3.38, 4.14], [5.46, 0.96, 10.37]]}}, "density": {"method": "The volume that VASP's r²SCAN gave after the learned potential's quench.", "known_error": "Against 31 measured amorphous metals it was 3% high on average, and its root-mean-square error in a change was 9%.", "g_per_cm3": 9.78}}